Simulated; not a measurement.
{"title": "SiH₄(g) → SiH₃* + H*, at the two atoms of the upper terrace's last dimer (bare Si and bare Si) on Si(001)-2×1 with rebonded SB steps", "sort": "dissociative adsorption", "process": "epitaxy on Si from the vapour, or its doping, pretreatment or contamination", "equation": "SiH₄(g) → SiH₃* + H*", "surface": "Si(001)-2×1 with rebonded SB steps: a strip of the top layer, three dimers long, that repeats every eight surface spacings. The steps cross its dimer rows, and the lower terrace's first atoms are bonded to their edges. It is clean. The site is the two atoms of the upper terrace's last dimer (Si and Si), which are bare. In the equation, * marks a group on the surface.", "molecules": ["silane"], "series": [{"series": "dissociative adsorption, as the site changes (reaction: SiH₄(g) → SiH₃* + H*; crystal: Si; face: (001)-2×1 with rebonded SB steps; cover of the other sites: none)", "what_changes": "the site", "here": "at the two atoms of the upper terrace's last dimer (bare Si and bare Si)"}, {"series": "dissociative adsorption, as the reaction changes (crystal: Si; face: (001)-2×1 with rebonded SB steps; cover of the other sites: none; at the two atoms of the upper terrace's last dimer (bare Si and bare Si))", "what_changes": "the reaction", "here": "SiH₄(g) → SiH₃* + H*"}, {"series": "dissociative adsorption, as the cover of the other sites changes (reaction: SiH₄(g) → SiH₃* + H*; crystal: Si; face: (001)-2×1 with rebonded SB steps; at the two atoms of the upper terrace's last dimer (bare Si and bare Si))", "what_changes": "the cover of the other sites", "here": "none"}], "method": {"slab": "The slab has 7 atomic layers, and was built at the bulk's r²SCAN+rVV10 lattice constants. Its lowest two layers are held, as is the underside's ending of H. The top's reconstruction and cover were chosen, and weren't tested against others. For this record DFT relaxed all but the 128 held atoms of the slab's 268 (Si₂₀₄H₆₄), in a periodic cell of 15.37 by 30.75 Å at 90° (4.73 nm²) that is 25 Å high.", "dft": "Plane-wave PAW DFT in our DFT code, with a cutoff of 510 eV (around which the plane waves fade out), the single k-point (0.25, 0.25), Gaussian smearing of 0.02 eV and a dipole correction. Each gas is one molecule in a box, at the same cutoff. Structures were converged on r²SCAN+rVV10's own forces, to 0.03 eV/Å unless a doubt says otherwise, by our optimiser, in which a learned potential only chooses the next point. Each energy is then a single point with a search for lower electronic states, magnetic ones included. The values in HSE06-D3(BJ), rev-vdW-DF2 and RPBE are such single points on r²SCAN+rVV10's structures, and not those methods' own minima or saddles. RPBE has no dispersion term, so can put a state that dispersion binds, as it does a large adsorbed molecule, far too high.", "search": "Paths were searched with the potential PET-MAD (PET-MAD-S 1.6, learned from r²SCAN without spin), with D3(BJ) added. From 2 choices of reacting atoms it relaxed 197 poses with the bonds half made, tried to climb from 12 of them to saddles, and drove the bonds from 20 other starts, and found 18 paths, repeats included. Some of those tries were on this slab with its other bare atoms of group IV capped by H, since the potential can let them catch the fragments. A saddle from there was only a first guess on the bare slab. 3 of the lowest paths were then tried in DFT. The record gives one that runs downhill from the gas if there is one, and otherwise the lowest, preferring those without side reactions. Each saddle has a negative curvature in DFT, and was followed down on both sides. A lower path, or another reaction altogether, may exist. Any barrier between the gas and the path's start wasn't searched for in DFT.", "zero_point_terms": "They are harmonic, from the vibrations of 12 atoms at and around the reacting bonds, with all the others held. Each is for r²SCAN+rVV10's own states, and needn't suit a method whose value is between others.", "warnings": "The optimiser's points go through the program's interface for dynamics, which can warn of a trajectory's energy whenever the search jumps to an unrelated structure. A real change of electronic state at a given structure shows against its single point, and is then listed as a doubt."}, "known_errors": ["This sort of step missed our check against measurements. Against 3 measured activation energies of hydrides' and HCl's sticking on Si(001) and Ge(001), with zero-point terms added and the lowest of our mechanisms for each, r²SCAN+rVV10 was off by 0.33 eV on average (98% of their mean size), and too low in each. On the same structures the error was 0.26 eV (77%) in HSE06-D3(BJ), 0.21 eV (62%) in rev-vdW-DF2, 0.19 eV (57%) in RPBE. An apparent activation energy of sticking is only a rough measure of the saddle's energy from the gas.", "In 94 random steps of this kind, a second search with two to four times the tries found a path more than 0.1 eV lower, or one with no barrier, in 6, where barriers averaged 1.0 eV. Six slower ones hadn't ended, and neither search can find a mechanism that wasn't among its routes.", "On our structures, mostly of non-metals, VASP's single points repeated 133 of r²SCAN+rVV10's barriers to 0.008 eV on average (1% of their mean size), and 159 reaction energies to 0.012 eV (1%). A finer k-mesh moved such values by under 0.01 eV on average (under 1%), and by 0.17 eV at most.", "Energies are electronic ones, extrapolated to no smearing, with no zero-point, thermal or entropy terms and no spin–orbit coupling. They hold for this slab and coverage, and the slab's size wasn't varied for this case."], "doubts": ["Some of these results are doubtful; see the notes after them."], "reacting_bonds": {"site_and_mechanism": "SiH₃ goes to a surface Si atom and H to the other", "bonds_to_form": ["Si269–Si3", "H270–Si4"], "bonds_to_break": ["Si269–H270"]}, "outcome": "One saddle was found on the path.", "values": [{"quantity": "barrier", "definition": "The energy of the saddle less that of the adsorbed complex. The path itself starts 0.21 eV above the latter, and no barrier between those two was calculated.", "eV": {"r²SCAN+rVV10": 0.38, "HSE06-D3(BJ)": 0.37, "rev-vdW-DF2": 0.43, "RPBE": 0.25}, "agreement": "The slab's 3 methods with dispersion span 0.06 eV, or 16% of r²SCAN+rVV10's value.", "zero_point_term_to_add_eV": {"r²SCAN+rVV10": 0.0}}, {"quantity": "saddle's energy from the gas", "definition": "The energy of the saddle less that of the reactants apart. It's negative where the saddle lies below the gas's level.", "eV": {"r²SCAN+rVV10": -0.06, "HSE06-D3(BJ)": -0.19, "rev-vdW-DF2": 0.02, "RPBE": 0.29}, "agreement": "The slab's 3 methods with dispersion lie on both sides of zero, and span 0.21 eV. RPBE, without dispersion, has the opposite sign to r²SCAN+rVV10.", "zero_point_term_to_add_eV": {"r²SCAN+rVV10": 0.02}}, {"quantity": "reverse barrier", "definition": "The energy of the saddle less that of the path's end.", "eV": {"r²SCAN+rVV10": 2.08, "HSE06-D3(BJ)": 2.05, "rev-vdW-DF2": 1.94, "RPBE": 1.94}, "agreement": "The slab's 3 methods with dispersion span 0.14 eV, or 7% of r²SCAN+rVV10's value.", "zero_point_term_to_add_eV": {"r²SCAN+rVV10": -0.04}}, {"quantity": "largest rise", "definition": "Each method's own largest rise from one state to a later one, between the reactants and the products, among the states that it calculated. In r²SCAN+rVV10 it's from the adsorbed complex to the saddle.", "eV": {"r²SCAN+rVV10": 0.38, "HSE06-D3(BJ)": 0.37, "rev-vdW-DF2": 0.43, "RPBE": 0.29}, "agreement": "The slab's 3 methods with dispersion span 0.06 eV, or 16% of r²SCAN+rVV10's value.", "zero_point_term_to_add_eV": {"r²SCAN+rVV10": 0.0}}, {"quantity": "adsorption energy", "definition": "The energy of the adsorbed complex less that of the reactants apart. It's negative where the gas binds, before it reacts. Only places near the reacting sites were searched.", "eV": {"r²SCAN+rVV10": -0.44, "HSE06-D3(BJ)": -0.56, "rev-vdW-DF2": -0.41, "RPBE": 0.04}, "agreement": "The slab's 3 methods with dispersion agree on the sign, and span 0.15 eV, or 34% of r²SCAN+rVV10's value. RPBE, without dispersion, has the opposite sign to r²SCAN+rVV10.", "zero_point_term_to_add_eV": {"r²SCAN+rVV10": 0.02}}, {"quantity": "reaction energy", "definition": "The energy of the path's end less that of the reactants apart. It's negative where the step releases energy. The product is the minimum in which this path ends, and may not be the lowest.", "eV": {"r²SCAN+rVV10": -2.14, "HSE06-D3(BJ)": -2.24, "rev-vdW-DF2": -1.93, "RPBE": -1.65}, "agreement": "The slab's 3 methods with dispersion agree on the sign, and span 0.31 eV, or 14% of r²SCAN+rVV10's value. RPBE, without dispersion, has the same sign as r²SCAN+rVV10.", "zero_point_term_to_add_eV": {"r²SCAN+rVV10": 0.06}}], "rate_constants": {"about": "log₁₀ of rates in s⁻¹ over one saddle at one site, by harmonic transition-state theory. Each takes its method's energies, and r²SCAN+rVV10's quantum vibrations of the atoms that the zero-point terms cover, with those under 50 cm⁻¹ raised to that. The spread is that of the methods with dispersion. It isn't the whole error, since tunnelling, other paths, anharmonic motion and the other atoms' entropy are left out. None is given where a barrier is too low for the theory, or from a molecule that the method binds by under 3kT. They haven't been checked against measurements, and aren't rates of growth or etching.", "tables": [{"of": "From the gas over the saddle. It's for a free site and an ideal gas at 1 Torr, and holds while adsorbed molecules mostly desorb again. None is given where they would mostly fill the site.", "rates": [{"celsius": 400, "log10_per_second": {"r²SCAN+rVV10": 2.9, "HSE06-D3(BJ)": 3.8, "rev-vdW-DF2": 2.3, "RPBE": 0.2}, "spread_in_decades": 1.5}, {"celsius": 600, "log10_per_second": {"r²SCAN+rVV10": 2.9, "HSE06-D3(BJ)": 3.7, "rev-vdW-DF2": 2.5, "RPBE": 0.9}, "spread_in_decades": 1.2}, {"celsius": 800, "log10_per_second": {"r²SCAN+rVV10": 3.0, "HSE06-D3(BJ)": 3.6, "rev-vdW-DF2": 2.6, "RPBE": 1.3}, "spread_in_decades": 1.0}, {"celsius": 1000, "log10_per_second": {"r²SCAN+rVV10": 3.1, "HSE06-D3(BJ)": 3.6, "rev-vdW-DF2": 2.8, "RPBE": 1.7}, "spread_in_decades": 0.8}]}, {"of": "From the adsorbed complex over the saddle. The molecule can desorb instead, so this doesn't rank gases by how readily they react.", "rates": [{"celsius": 400, "log10_per_second": {"r²SCAN+rVV10": 8.8, "HSE06-D3(BJ)": 8.9, "rev-vdW-DF2": 8.5, "RPBE": null}, "spread_in_decades": 0.4}, {"celsius": 600, "log10_per_second": {"r²SCAN+rVV10": 9.5, "HSE06-D3(BJ)": 9.5, "rev-vdW-DF2": 9.2, "RPBE": null}, "spread_in_decades": 0.3}, {"celsius": 800, "log10_per_second": {"r²SCAN+rVV10": 9.8, "HSE06-D3(BJ)": 9.9, "rev-vdW-DF2": 9.6, "RPBE": null}, "spread_in_decades": 0.3}, {"celsius": 1000, "log10_per_second": {"r²SCAN+rVV10": 10.1, "HSE06-D3(BJ)": 10.2, "rev-vdW-DF2": 9.9, "RPBE": null}, "spread_in_decades": 0.3}]}, {"of": "Backwards from the path's end over the saddle.", "rates": [{"celsius": 400, "log10_per_second": {"r²SCAN+rVV10": -2.6, "HSE06-D3(BJ)": -2.4, "rev-vdW-DF2": -1.6, "RPBE": -1.6}, "spread_in_decades": 1.0}, {"celsius": 600, "log10_per_second": {"r²SCAN+rVV10": 1.0, "HSE06-D3(BJ)": 1.1, "rev-vdW-DF2": 1.7, "RPBE": 1.7}, "spread_in_decades": 0.7}, {"celsius": 800, "log10_per_second": {"r²SCAN+rVV10": 3.2, "HSE06-D3(BJ)": 3.3, "rev-vdW-DF2": 3.8, "RPBE": 3.8}, "spread_in_decades": 0.6}, {"celsius": 1000, "log10_per_second": {"r²SCAN+rVV10": 4.7, "HSE06-D3(BJ)": 4.8, "rev-vdW-DF2": 5.2, "RPBE": 5.2}, "spread_in_decades": 0.5}]}]}, "notes": ["HSE06-D3(BJ)'s values are less sure, since the program warned of the surface before the step, the saddle, the path's end and the adsorbed complex (dispersion reference change)."], "states": {"about": "All of these are r²SCAN+rVV10's, unless a key names another method. An atom's number is its place in the cell, and a bonded neighbour is any atom within about 1.3 times the sum of the covalent radii, which at a saddle can be a mere contact. Energies count from the surface before the step, with any arriving gas far away. An imaginary wavenumber is from DFT's curvature along a direction that the optimiser's model gave, so its size is a lower limit. Stiff vibrations are the harmonic ones above 1300 cm⁻¹, of the atoms around the reacting bonds alone. Bader's charges are left out where their basins were doubtful, and on a slab with covalent bonds between like atoms, where their signs can mislead. Löwdin's are on another scale, and are too positive by the electrons that their orbitals miss, as their mean shows. A slab's gap and edges are those of the whole thin slab at its k-points, surface states and underside included, so they aren't the material's own. Those points omit Γ, so they can overstate even the slab's gap, and serve only to compare states. Where a molecule has no bound empty level, its LUMO is a state of its box. The dipole is the whole cell's, and is positive where its positive end is on top.", "in_order": [{"state": "the surface before the step", "is": "a minimum", "bonded_neighbours_Å": {"Si3": "Si4 2.31, Si27 2.44, Si31 2.46", "Si4": "Si3 2.31, Si28 2.35, Si32 2.43, Si59 2.86"}, "loewdin_charges_e": {"Si3": -0.09, "Si4": 0.18, "mean of all atoms": 0.04}, "gap_eV": {"r²SCAN+rVV10": 0.39, "HSE06-D3(BJ)": 0.65}, "band_edges_from_the_vacuum_eV": {"r²SCAN+rVV10": {"highest_filled": -5.05, "lowest_empty": -4.66}, "HSE06-D3(BJ)": {"highest_filled": -5.15, "lowest_empty": -4.49}}, "dipole_e_Å": -0.39}, {"state": "the arriving gas", "is": "a molecule of SiH₄", "lengths_Å": {"Si269–H270": 1.48}, "stiff_vibrations_per_cm": [2237, 2242, 2243, 2244], "bonded_neighbours_Å": {"Si269": "H272 1.48, H271 1.48, H270 1.48, H273 1.48", "H270": "Si269 1.48"}, "loewdin_charges_e": {"Si269": 0.56, "H270": -0.08, "mean of all atoms": 0.05}, "homo_lumo_gap_eV": {"r²SCAN+rVV10": 8.81, "HSE06-D3(BJ)": 9.0}}, {"state": "the adsorbed complex", "is": "a minimum off the path, the lowest that was found with the gas whole, which may lie at another site", "energy_eV": -0.44, "lengths_Å": {"Si269–H270": 1.48, "H271–Si23": 1.84, "Si269–Si23": 3.08}, "stiff_vibrations_per_cm": [1777, 2239, 2267, 2268], "bonded_neighbours_Å": {"Si23": "H271 1.84, Si55 2.37, Si54 2.37, Si27 2.51", "Si269": "H272 1.48, H273 1.48, H270 1.48, H271 1.56", "H270": "Si269 1.48", "H271": "Si269 1.56, Si23 1.84"}, "loewdin_charges_e": {"Si23": 0.22, "Si269": 0.66, "H270": -0.04, "H271": -0.08, "mean of all atoms": 0.04}, "gap_eV": {"r²SCAN+rVV10": 0.38, "HSE06-D3(BJ)": 0.66}, "dipole_e_Å": -0.12, "other_bonds_since_the_reactants": "Si23–H271 formed"}, {"state": "the path's start", "is": "a minimum", "energy_eV": -0.23, "lengths_Å": {"Si269–Si3": 3.69, "H270–Si4": 1.87, "Si269–H270": 1.54}}, {"state": "the saddle", "is": "a saddle", "energy_eV": -0.06, "lengths_Å": {"Si269–Si3": 2.89, "H270–Si4": 1.63, "Si269–H270": 1.68}, "angles_deg": {"H270–Si269–Si3": 79, "Si269–H270–Si4": 119}, "imaginary_wavenumber_per_cm": 165, "stiff_vibrations_per_cm": [1660, 2136, 2223, 2266], "bonded_neighbours_Å": {"Si3": "Si4 2.38, Si27 2.45, Si31 2.47, Si269 2.89", "Si4": "H270 1.63, Si3 2.38, Si28 2.42, Si32 2.46, Si269 2.84", "Si269": "H273 1.47, H272 1.48, H271 1.50, H270 1.68, Si4 2.84, Si3 2.89", "H270": "Si4 1.63, Si269 1.68"}, "loewdin_charges_e": {"Si3": -0.17, "Si4": 0.22, "Si269": 0.64, "H270": -0.06, "mean of all atoms": 0.04}, "gap_eV": {"r²SCAN+rVV10": 0.4, "HSE06-D3(BJ)": 0.68}, "dipole_e_Å": -0.11}, {"state": "the path's end", "is": "a minimum", "energy_eV": -2.14, "lengths_Å": {"Si269–Si3": 2.34, "H270–Si4": 1.49, "Si269–H270": 3.86}, "stiff_vibrations_per_cm": [2154, 2193, 2211, 2218], "bonded_neighbours_Å": {"Si3": "Si269 2.34, Si4 2.42, Si27 2.43, Si31 2.46", "Si4": "H270 1.49, Si3 2.42, Si28 2.42, Si32 2.44", "Si269": "H273 1.48, H271 1.49, H272 1.49, Si3 2.34", "H270": "Si4 1.49"}, "loewdin_charges_e": {"Si3": 0.02, "Si4": 0.17, "Si269": 0.42, "H270": -0.04, "mean of all atoms": 0.04}, "gap_eV": {"r²SCAN+rVV10": 0.39, "HSE06-D3(BJ)": 0.67}, "dipole_e_Å": -0.28}]}, "structures": {"about": "Positions in Å of the reacting groups and the atoms that hold them, with the vacuum along +z. The slab is periodic in its plane, so two bonded atoms may be printed a cell apart. The minima and saddles are r²SCAN+rVV10's.", "the path's start": "Si3 8.29 14.99 15.15; Si4 10.59 14.96 14.55; Si27 7.74 13.18 13.57; Si28 11.46 12.97 13.59; Si31 7.79 17.03 13.84; Si32 11.42 17.15 13.78; Si269 10.99 15.33 17.65; H270 11.46 15.03 16.21; H271 12.25 15.47 18.40; H272 10.22 16.59 17.61; H273 10.20 14.16 18.08", "the saddle": "Si3 8.31 15.00 15.07; Si4 10.65 14.97 14.64; Si27 7.74 13.16 13.55; Si28 11.45 12.95 13.58; Si31 7.79 17.07 13.84; Si32 11.43 17.15 13.79; Si269 10.01 15.22 17.40; H270 11.15 15.05 16.19; H271 11.24 15.37 18.23; H272 9.27 16.48 17.56; H273 9.38 13.95 17.82", "the path's end": "Si3 8.39 15.02 14.93; Si4 10.81 14.97 14.91; Si27 7.75 13.15 13.52; Si28 11.44 13.05 13.59; Si31 7.80 17.13 13.80; Si32 11.42 17.07 13.82; Si269 7.51 15.02 17.09; H270 11.29 15.01 16.33; H271 7.95 16.23 17.83; H272 6.02 15.04 17.00; H273 7.93 13.81 17.83"}, "notes_on_the_results": {"doubts": ["Each slab's structure was made without spin, and wasn't made again where a single point found a lower state, to keep the steps buckled. ", "The single point of the path's start has a force of 0.11 eV/Å, where the run that made its structure had 0.03. That run had no spin, and the single point has moments."]}, "run_times": ["relaxations with the learned potential PET-MAD and D3(BJ) (268 atoms): 100 s on 8 vCPUs (AMD EPYC).", "r²SCAN+rVV10 relaxation in our DFT code, with the learned potential PET-MAD choosing the steps, 6 runs (268 to 273 atoms): 208 to 1,171 s each on 16 vCPUs (AMD EPYC).", "a run of our DFT code that needed more memory, 11 runs (268 to 273 atoms): 148 to 323 s each on 16 vCPUs (AMD EPYC).", "r²SCAN+rVV10 single point in our DFT code, with a search for lower electronic states, 9 runs (268 to 273 atoms): 359 to 1,424 s each on 32 vCPUs (AMD EPYC, Intel Xeon).", "search for the step's paths with the learned potential PET-MAD and D3(BJ), 2 runs (273 to 299 atoms): 3,513 to 7,443 s each on 16 vCPUs (AMD EPYC, Intel Xeon).", "r²SCAN+rVV10 relaxation of a molecule in our DFT code, with the learned potential PET-MAD choosing the steps (5 atoms): 19 s on 8 vCPUs (AMD EPYC).", "r²SCAN+rVV10 single point of a molecule in our DFT code, with a search for lower electronic states (5 atoms): 20 s on 8 vCPUs (AMD EPYC).", "r²SCAN+rVV10 search for saddles and their ends in our DFT code, with the learned potential PET-MAD choosing the steps (273 atoms): 3,991 s on 16 vCPUs (AMD EPYC).", "rev-vdW-DF2 single point of a molecule in our DFT code, with a search for lower electronic states (5 atoms): 10 s on 8 vCPUs (AMD EPYC).", "RPBE single point of a molecule in our DFT code, with a search for lower electronic states (5 atoms): 6 s on 8 vCPUs (AMD EPYC).", "HSE06-D3(BJ) single point of a molecule in our DFT code, with a search for lower electronic states (5 atoms): 15 s on 8 vCPUs (AMD EPYC).", "rev-vdW-DF2 single point in our DFT code, with a search for lower electronic states (268 atoms): 178 s on 32 vCPUs (AMD EPYC).", "RPBE single point in our DFT code, with a search for lower electronic states (268 atoms): 358 s on 16 vCPUs (AMD EPYC).", "HSE06-D3(BJ) single point in our DFT code, with a search for lower electronic states (268 atoms): 55 s on one H200.", "rev-vdW-DF2 single points on 3 structures in our DFT code, with a search for lower electronic states (273 atoms): 968 s on 32 vCPUs (AMD EPYC).", "RPBE single points on 3 structures in our DFT code, with a search for lower electronic states (273 atoms): 1,646 s on 16 vCPUs (AMD EPYC).", "HSE06-D3(BJ) single points on 3 structures in our DFT code, with a search for lower electronic states (273 atoms): 170 s on one H200.", "r²SCAN+rVV10 force constants by finite differences in our DFT code, 4 runs (268 to 273 atoms): 1,745 to 3,331 s each on 16 vCPUs (AMD EPYC).", "r²SCAN+rVV10 force constants by finite differences in our DFT code (5 atoms): 48 s on 8 vCPUs (AMD EPYC)."]}